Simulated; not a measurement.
{"formula": "SrSnVO5", "space_group": "C2/c", "property": "altermagnetism and spin splitting", "method": {"name": "r²SCAN+U (U = 1 eV on V)", "program": "dft", "known_error": "Its classing of a given order agreed with a second analysis for all 137 antiferromagnets in our tests, so it is as sure as the calculated order and structure."}, "notes": ["The values leave out spin–orbit coupling.", "The remaining notes are on the crystal's structure and ground state.", "r²SCAN+U can choose the wrong magnetic order, or give one to a crystal that really has none.", "A U can give moments to a compound with one d electron that really has none, as it does the metal SrVO₃, and VO₂, whose ions really pair."], "values": {"is_altermagnet": false, "largest_spin_moment_within_a_sphere_μB": 0.72}, "structure": {"cell": {"a": 6.817, "b": 9.485, "c": 7.347, "beta": 111.8}, "sites": [["Sr", "4e", 0, 0.332, 0.25], ["Sn", "4a", 0, 0, 0], ["V", "4e", 0, 0.6808, 0.25], ["O", "4e", 0, 0.0769, 0.25], ["O", "8f", 0.1003, 0.2029, 0.6107], ["O", "8f", 0.1787, 0.4372, 0.9215]], "relaxed_in": "r²SCAN+U (U = 1 eV on V)", "starting_structure": "a calculated one from the Alexandria database"}, "ground_state": {"method": "r²SCAN+U", "program": "dft", "energy_above_hull_meV_per_atom": 54, "magnetic_order": "antiferromagnetic"}, "notes_on_the_results": {"notes": ["In the calculated order, spins are opposed in all of the V–V pairs at 4.19 Å and in all at 5.03 Å. The real crystal's pattern can be another.", "It isn't an altermagnet, since an inversion takes one spin's atoms to the other's, which makes the two spins' bands the same at every k-point. None of the orders that were searched is one."]}}